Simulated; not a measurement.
{"formula": "Zr2TiAl3", "space_group": "P6_3/mmc", "property": "orbital make-up of the electronic states", "method": {"name": "r²SCAN, with Löwdin's projections of the states", "program": "our DFT code", "known_error": "In our tests on 61 crystals, our DFT code and VASP agreed within 0.05 eV on a centre and 1 point on a share nine times in ten, but another choice of orbitals often changes a share by 10 to 60% of itself, and typically moves a centre by 0.1 eV, or by 0.3 for an early metal's d and 0.7 for a metal's p."}, "notes": ["Our DFT code projects the states on free atoms' orbitals, made orthogonal by Löwdin's method, and our own script averages over energy, so counts and shares are approximate.", "A shell's centre is the mean energy of the middle 80% of its filled states, over all its element's atoms, and its marks are the means around their 10% and 90% points. Its count includes its share of the bonds, so a formally empty shell has one too.", "Energies are from the Fermi level, and states are counted down to −17 eV. A shell may have gaps between its marks, so its centre is a mean and needn't be a level. Weight in a distant band can pull a mark far out, and the centre too.", "Densities of states are of both spins, and are converged to about 5%, except beside narrow peaks and in dips. Those at the Fermi level are averaged over about 0.1 eV, so beside a steep edge they take in its tail.", "The rest of the states lies in shells that aren't named, such as most elements' outer s, or in no orbital, as between the atoms. Most metals' empty p shells aren't projected on, so their neighbours' counts and shares take in part of that weight.", "The remaining notes are on the crystal's structure and ground state.", "r²SCAN can give a metal moments that are too large, or that the real one lacks, and can choose the wrong order."], "values": {"filled_shells": {"Zr 4d": {"electrons_per_atom": 3.1, "centre_eV": -1.51, "lower_mark_eV": -4.2, "upper_mark_eV": -0.3}, "Ti 3d": {"electrons_per_atom": 2.9, "centre_eV": -1.36, "lower_mark_eV": -3.7, "upper_mark_eV": -0.2}, "Al 3p": {"electrons_per_atom": 2.4, "centre_eV": -2.97, "lower_mark_eV": -6.6, "upper_mark_eV": -0.9}}, "states_at_the_fermi_level_per_eV_per_atom": 0.8, "mean_states_per_eV_per_atom_in_ranges_from_the_fermi_level": {"−1.5 to 0 eV": 0.86, "−0.3 to 0 eV": 0.75, "0 to 0.3 eV": 0.9, "0 to 1.5 eV": 0.77}, "shares_at_the_fermi_level_percent": {"Zr 4d": 42, "Ti 3d": 36, "Al 3p": 13, "the rest": 9}, "states_at_the_fermi_level_per_eV_per_atom_of_its_element": {"Zr 4d": 1.02, "Ti 3d": 1.75, "Al 3p": 0.21}}, "structure": {"cell": {"a": 5.413, "c": 8.715}, "sites": [["Zr", "4f", "1/3", "2/3", 0.0534], ["Ti", "2a", 0, 0, 0], ["Al", "6h", 0.8287, 0.6574, 0.25]], "relaxed_in": "r²SCAN", "starting_structure": "a calculated one from the Alexandria database"}, "ground_state": {"method": "r²SCAN", "program": "our DFT code", "energy_above_hull_meV_per_atom": 33, "magnetic_order": "ferromagnetic"}, "notes_on_the_results": {"notes": ["Within 1.5 eV of the Fermi level the density of states, per eV and atom and averaged over about 0.1 eV, is highest (1.22) at −1.20 eV. Within 1.5 eV of the Fermi level it is lowest (0.66) at −0.10 eV."]}, "run_times": {"this_property": ["Our DFT code, r²SCAN single point with density of states (12 atoms, 256 k-points, 1,568-point k-mesh for the density of states, spin-polarised): 29 s on 16 vCPUs (AMD EPYC)."]}}